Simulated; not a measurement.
{"formula": "Ba3Lu4O9", "space_group": "R3", "property": "surface energy and band edges", "of": {"face": "(0 1 -1 2)", "terminations": ["BaO, with O at 0.59 Å, Ba at 0.77 Å, Lu at 1.49 Å and O at 1.58 Å beneath it as cut", "O, with Ba at 0.17 Å beneath it as cut"]}, "method": {"name": "r²SCAN on a slab", "program": "dft"}, "notes": ["The slab's two sides differ, so its energy and stress are their means, and any pair of numbers is in the order of the terminations.", "The slab is bare and stoichiometric. A learned potential (PET-OMat) chose its cut.", "The remaining notes are on the crystal's structure and ground state.", "The gap in r²SCAN is typically 20 to 30% too narrow, by our tests."], "caution": "Some of these results are doubtful; see the notes after them.", "values": {"mean_surface_energy_J_per_m2": null, "ionisation_energy_eV": null, "electron_affinity_eV": null}, "structure": {"cell": {"a": 5.999, "c": 24.866}, "sites": [["Ba", "3a", 0, 0, 0], ["Ba", "3a", 0, 0, 0.1617], ["Ba", "3a", 0, 0, 0.5829], ["Lu", "3a", 0, 0, 0.2987], ["Lu", "3a", 0, 0, 0.4234], ["Lu", "3a", 0, 0, 0.7373], ["Lu", "3a", 0, 0, 0.8623], ["O", "9b", 0.0009, 0.5413, 0.5808], ["O", "9b", 0.0137, 0.4429, 0.0247], ["O", "9b", 0.1133, 0.7645, 0.4684]], "relaxed_in": "r²SCAN", "starting_structure": "a calculated one from the Materials Project", "slab": {"atoms": 80, "thickness_A": 24.0, "surface_cell": {"a": 6.0, "b": 8.98, "gamma": 90.0}}}, "ground_state": {"method": "r²SCAN", "program": "dft", "energy_above_hull_meV_per_atom": 0, "magnetic_order": "none"}, "notes_on_the_results": {"notes": ["As cut, the slab has an electric field inside, from a polar cut or from charge that passes between its sides, and it wasn't relaxed. Another termination of this face needn't have one. Such a field tilts a slab's levels, and makes its energy depend on its thickness. So its figures are unreliable, and none is given as a value.", "The cut breaks 11.1 Ba–O (2.69 to 3.27 Å) and 5.6 Lu–O (2.16 to 2.17 Å) bonds per nm², besides 5.6 Ba–O (3.39 to 3.43 Å) contacts, for the two new faces together."], "on_the_method": {"known_error": "None applies, since it gives no value."}}, "run_times": {"this_property": ["The learned potential PET-OMat, screening and relaxations of candidate slabs, 5 runs (at most 128 atoms): from 80 s (1 face) to 10 min (14 faces) on 16 vCPUs (AMD EPYC), summing to 20 min.", "r²SCAN single point, 26 runs: from 28 s (32 atoms, 28 k-points) to 42 min (80 atoms, 50 k-points, cell with vacuum) on 16 vCPUs, summing to 2.1 h.", "r²SCAN single point, 6 runs: from 15 s (16 atoms, 48 k-points) to 76 s (32 atoms, 6 k-points, cell with vacuum) on 4 vCPUs (AMD EPYC), summing to 2.9 min.", "r²SCAN single point (160 atoms, 25 k-points, cell with vacuum): 38 min on 32 vCPUs (AMD EPYC).", "r²SCAN relaxation in a fixed cell, 8 runs (cell with vacuum): from 2.2 min (32 atoms, 6 k-points, 6 steps) to 2.4 h (160 atoms, 4 k-points, 9 steps) on 16 vCPUs, summing to 3.8 h.", "r²SCAN single point with band energies, 4 runs (cell with vacuum): from 3.6 min (48 atoms, 12 k-points, bands at 29 k-points) to 43 min (160 atoms, 4 k-points, bands at 14 k-points) on 16 vCPUs (AMD EPYC), summing to 71 min.", "r²SCAN single point with band energies, 2 runs (16 atoms, bands at 1 k-point): 6 s (25 k-points) and 21 s (32 k-points) on 4 vCPUs (AMD EPYC).", "HSE06 single point with band energies (16 atoms, 25 k-points, bands at 2 k-points): 92 s on 16 vCPUs (Intel Xeon).", "HSE06 single point, 3 runs (6 k-points, cell with vacuum): from 12 min (32 atoms) to 39 min (48 atoms) on 16 vCPUs (AMD EPYC), summing to 71 min.", "Together these used 159 vCPU-hours.", "These runs were for 9 cuts of its faces together."]}}